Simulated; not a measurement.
{"formula": "Na4Y3CrS8", "space_group": "R-3m", "property": "effective masses", "method": {"name": "r²SCAN without spin–orbit coupling or phonons, as the bare bands' conductivity masses, averaged over each edge's carriers at 300 K", "program": "The DFT code and BoltzTraP2 26.3.1", "known_error": "We have no test on magnets, whose masses depend strongly on the functional."}, "notes": ["A carrier's mass is the harmonic mean over directions.", "The distance to the next band is the least at one k-point, among the states within 0.1 eV of the edge.", "The masses are averaged over magnetic domains.", "Spin–orbit coupling splits a degenerate valence top, and can make the holes' density-of-states mass lighter.", "The moments are held in their order, which a real crystal may have lost at 300 K. Another order, even of nearly the same energy, can halve or double a heavy mass.", "The calculated cell is nearly 8 copies of a smaller one. That folds the bands, so the next band can be the same one, brought from another wavevector.", "The remaining notes are on the crystal's structure and ground state.", "r²SCAN can choose the wrong magnetic order, or give one to a crystal that really has none."], "caution": "The crystal's structure or ground state is in some doubt; see the notes after the results.", "values": {"electron_mass_mₑ": 1.2, "electron_masses_by_direction_mₑ": {"in the ab plane": 0.99, "along c": 1.7}, "electron_density_of_states_mass_mₑ": 1.1, "effective_density_of_conduction_states_at_300_K_per_cm3": 3.1e+19, "distance_to_the_next_conduction_band_of_its_spin_eV": 0.26, "hole_mass_mₑ": 1.3, "hole_masses_by_direction_mₑ": {"in the ab plane": 0.92, "along c": 5.4}, "hole_density_of_states_mass_mₑ": 2.3, "effective_density_of_valence_states_at_300_K_per_cm3": 9e+19, "distance_to_the_next_valence_band_of_its_spin_eV": 0.0}, "structure": {"cell": {"a": 7.757, "c": 19.83}, "sites": [["Na", "3a", 0, 0, 0], ["Na", "9e", 0.5, 0, 0], ["Y", "9d", 0.5, 0, 0.5], ["Cr", "3b", 0, 0, 0.5], ["S", "6c", 0, 0, 0.2438], ["S", "18h", 0.1553, 0.8447, 0.573]], "relaxed_in": "r²SCAN", "starting_structure": "a calculated one from the Alexandria database"}, "ground_state": {"method": "r²SCAN", "program": "dft", "energy_above_hull_meV_per_atom": 49, "magnetic_order": "antiferromagnetic"}, "notes_on_the_results": {"notes": ["Two bands of one spin meet at the valence top, to within 5 meV.", "The remaining notes are on the crystal's structure and ground state.", "Without a U, the gap in r²SCAN of a compound with moments on an open d shell can be several times too narrow."]}, "run_times": {"this_property": ["r²SCAN single point with band energies, 6 runs (32 atoms, 64 k-points, spin-polarised): from 61 s (bands at 30 k-points) to 3.5 min (bands at 320 k-points) on 16 vCPUs (Intel Xeon), summing to 16 min.", "BoltzTraP2, band interpolation and Boltzmann transport (32 atoms, 16 bands, 601 irreducible k-points): 25 s on 4 vCPUs (AMD EPYC).", "Together these used 4.4 vCPU-hours."]}}